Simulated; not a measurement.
{"formula": "Pd3S", "space_group": "I-4", "property": "orbital make-up of the electronic states", "method": {"name": "r²SCAN, with Löwdin's projections of the states", "program": "our DFT code", "known_error": "In our tests on 61 crystals, our DFT code and VASP agreed within 0.05 eV on a centre and 1 point on a share nine times in ten, but another choice of orbitals often changes a share by 10 to 60% of itself, and typically moves a centre by 0.1 eV, or by 0.3 for an early metal's d and 0.7 for a metal's p."}, "notes": ["Our DFT code projects the states on free atoms' orbitals, made orthogonal by Löwdin's method, and our own script averages over energy, so counts and shares are approximate.", "A shell's centre is the mean energy of the middle 80% of its filled states, over all its element's atoms, and its marks are the means around their 10% and 90% points. Its count includes its share of the bonds, so a formally empty shell has one too.", "Energies are from the Fermi level, and states are counted down to −12 eV, or −17 for S 3p. A shell may have gaps between its marks, so its centre is a mean and needn't be a level. Weight in a distant band can pull a mark far out, and the centre too.", "Densities of states are of both spins, and are converged to about 5%, except beside narrow peaks and in dips. Those at the Fermi level are averaged over about 0.1 eV, so beside a steep edge they take in its tail.", "The rest of the states lies in shells that aren't named, such as most elements' outer s, or in no orbital, as between the atoms. Most metals' empty p shells aren't projected on, so their neighbours' counts and shares take in part of that weight."], "values": {"filled_shells": {"Pd 4d": {"electrons_per_atom": 9.3, "centre_eV": -2.78, "lower_mark_eV": -5.1, "upper_mark_eV": -1.0}, "S 3p": {"electrons_per_atom": 4.3, "centre_eV": -6.13, "lower_mark_eV": -7.5, "upper_mark_eV": -1.4}}, "states_at_the_fermi_level_per_eV_per_atom": 0.3, "mean_states_per_eV_per_atom_in_ranges_from_the_fermi_level": {"−1.5 to 0 eV": 1.13, "−0.3 to 0 eV": 0.46, "0 to 0.3 eV": 0.35, "0 to 1.5 eV": 0.43}, "shares_at_the_fermi_level_percent": {"Pd 4d": 62, "S 3p": 26, "the rest": 12}, "states_at_the_fermi_level_per_eV_per_atom_of_its_element": {"Pd 4d": 0.24, "S 3p": 0.31}}, "structure": {"cell": {"a": 10.05, "c": 4.742}, "sites": [["Pd", "8g", 0.0219, 0.1434, 0.2442], ["Pd", "8g", 0.0924, 0.6009, 0.4759], ["Pd", "8g", 0.185, 0.7042, 0.9742], ["S", "8g", 0.0095, 0.2258, 0.7396]], "relaxed_in": "r²SCAN", "starting_structure": "a calculated one from the Alexandria database"}, "ground_state": {"method": "r²SCAN", "program": "our DFT code", "energy_above_hull_meV_per_atom": 103, "magnetic_order": "none"}, "notes_on_the_results": {"notes": ["Within 1.5 eV of the Fermi level the density of states, per eV and atom and averaged over about 0.1 eV, is highest (2.00) at −1.45 eV. Within 1.5 eV of the Fermi level it is lowest (0.18) at +1.25 eV.", "The remaining notes are on the crystal's structure and ground state.", "The crystal lies 103 meV per atom above another structure of this formula, one from the Materials Project in space group Cmcm."]}, "run_times": {"this_property": ["Our DFT code, r²SCAN single point with density of states (16 atoms, 8×8×8 k-mesh, 15×15×15 k-mesh for the density of states): 2.6 min on 16 vCPUs (AMD EPYC)."]}}